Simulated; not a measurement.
{"formula": "Ti2Sb", "space_group": "P4/nmm", "property": "plasma frequency and Fermi velocity", "method": {"name": "r²SCAN", "program": "The DFT code and BoltzTraP2 26.3.1", "known_error": "In our tests on 28 metals, its plasma frequencies missed the measured ones by 13% in the median and were mostly too high, most of all in the magnets Fe and FeSn, at 1.7 and 2.6 times the measured."}, "notes": ["BoltzTraP2 interpolated the bands from 695 irreducible k-points. The sums over the Fermi surface are at 300 K, without spin–orbit coupling. The plasma frequency is Drude's, unscreened. All electrons are taken to have one mean free path λ, which isn't calculated. Correlations that make electrons heavier are left out.", "These are the figures of the magnetic order that is given, and can change much with that order."], "caution": "The crystal's structure or ground state is in some doubt; see the notes after the results.", "structure": {"origin_choice": 2, "cell": {"a": 3.956, "c": 7.328}, "sites": [["Ti", "2a", 0.75, 0.25, 0], ["Ti", "2c", 0.25, 0.25, 0.3413], ["Sb", "2c", 0.25, 0.25, 0.7231]], "relaxed_in": "r²SCAN", "starting_structure": "a calculated one from the Alexandria database"}, "values": {"plasma_frequency_eV": 2.75, "rms_fermi_velocity_1e5_m_per_s": 2.75, "resistivity_times_mean_free_path_1e-16_ohm_m2": 19.5, "lowest_plasma_frequency_eV": 0.79, "highest_plasma_frequency_eV": 3.32, "resistivity_times_mean_free_path_along_best_axis_1e-16_ohm_m2": 13.5, "resistivity_times_mean_free_path_along_worst_axis_1e-16_ohm_m2": 176}, "ground_state": {"method": "r²SCAN", "program": "dft", "energy_above_hull_meV_per_atom": 17, "magnetic_order": "antiferromagnetic"}, "notes_on_the_results": {"notes": ["The plasma frequency is 3.32 eV in the ab plane and 0.79 along c, with a root mean square of 2.75. On their own k-mesh, these sums have 0.73 states per eV and atom at the Fermi level.", "The resistivity times λ is 13.5 × 10⁻¹⁶ Ω m² in the ab plane and 176 along c, with a harmonic mean of 19.5.", "The remaining notes are on the crystal's structure and ground state.", "The crystal's relaxation began in space group C2/m with 6 atoms in the primitive cell, and ended within 0.03 Å of the higher symmetry of space group P4/nmm.", "The crystal lies 17 meV per atom above another structure of this formula, one from our own calculations in space group Cmce.", "Only some starts reach its moments, and DFT often gives such a metal moments that the real one lacks, so this one's may not be real."]}, "run_times": {"this_property": ["r²SCAN single point with band energies, 5 runs (12 atoms, 400 k-points, spin-polarised): from 31 s (bands at 95 k-points) to 83 s (bands at 695 k-points) on 16 vCPUs (AMD EPYC), summing to 5.0 min.", "BoltzTraP2, band interpolation and Boltzmann transport, 3 runs (12 atoms, 24 bands): from 4 s (95 irreducible k-points) to 7 s (695 irreducible k-points) on 4 vCPUs (Intel Xeon), summing to 15 s.", "Together these used 82 vCPU-minutes."]}}